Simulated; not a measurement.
{"material": "amorphous SiO₂/largely crystalline HfO₂ with an oxide layer of 50% Ba and 50% Y", "family": "dipole layers between amorphous silica and largely crystalline hafnia", "design": {"dopant": "Y", "codopant": "Ba", "share": 50}, "added_cations_1e14_per_cm2": {"Ba": 3.63, "Y": 3.63}, "method": "Learned potentials made this structure. NEP89 quenched the two films, and PET-MAD relaxed them, and then, with every mass set to 25 u, melted the middle of the stack at 5000 K, held it at 3200 K for 4.5 ps, cooled it to 1400 K in 9 ps and then to 100 K, and relaxed it. r²SCAN at 500 eV (PAW, Γ point, dipole correction) then relaxed it for up to 12 steps, towards 0.12 eV/Å. Atoms tagged 0 stayed where the potentials put them, and those tagged 2 moved as one body. The undoped stacks' and crystalline oxides' values were calculated beforehand in the DFT code, with the same PAW files. A threshold shift is the vacuum step of a blank, which is the same stack with a layer of HfO₂, less this stack's.", "check_against_measurements": "This method missed its check: for six elements, differences between mean shifts were 0.32 V off, where 0.25 was allowed and predicting no change gives 0.44. That supports a large change's direction, and not its size. The other quantities are unchecked. No measured shift was compared for Ba. Measured with Y alone, in other stacks: −0.14 V for 0.1 nm of its oxide, and −0.22 V for 0.7 nm (Zheng et al., IEEE Transactions on Electron Devices, 2022).", "limits": "There is no silicon channel, gate metal or fixed charge, and the layer was put at the interface by hand. The potentials have no explicit long-range electrostatics. PET-MAD's energies favour large dipoles more than r²SCAN's do, so it probably exaggerates differences between layers. The slab's free faces can set its gap. The melt's height is fixed by an assumed volume for each oxide, which the added thickness mostly repeats.", "note": "This is one small glass. Its step scatters from glass to glass by 0.6 to 1.2 V, depending on the layer, so only the mean of many is a prediction. A state's shares are as the DFT code divides it among the atoms, and another division would give other shares.", "zero_of_the_shifts": "The blank only adds HfO₂ to HfO₂, which should shift nothing, yet its vacuum step lies 0.26 ± 0.05 V from that of the stack with no layer, for an unknown cause. So the zero of these shifts is unsure by about that much, and those from the blank were mostly more negative than the measured ones.", "threshold_shift_of_all_cells_V": {"mean": -1.091, "standard_error": 0.063, "cells": 128, "mean_from_the_stack_with_no_layer": -0.827}, "r2SCAN": {"vacuum_step_hafnia_less_silica_eV": 0.504, "slab_gap_eV": 3.497, "highest_filled_state_shares": {"O": 0.96, "Si": 0.0, "Hf": 0.04, "Y": 0.0, "Ba": 0.0}, "lowest_empty_state_shares": {"O": 0.7, "Si": 0.26, "Hf": 0.01, "Y": 0.01, "Ba": 0.02}, "threshold_shift_V": -2.329, "largest_force_left_eV_per_angstrom": 0.092, "dopants": {"Ba": {"effective_coordination_number": 6.54, "oxygen_bond_angstrom": 2.801, "share_of_its_oxygens_on_Si": 0.43, "share_of_its_oxygens_on_Hf": 0.68}, "Y": {"effective_coordination_number": 4.96, "oxygen_bond_angstrom": 2.242, "share_of_its_oxygens_on_Si": 0.42, "share_of_its_oxygens_on_Hf": 0.63}}, "Si_O_Si_bridges": 41, "oxygens_on_one_Si": 14, "O_O_bonds": 0}, "structure_from_the_learned_potentials": {"cell_angstrom": [10.5, 10.5, 29.0], "elements": "O Si O O O O O O Si Si O O O Si O O O Si O O Si O O O Si Si O Si Si Si Si O O O O O O Si Si O Si O Si O O O O O Si Si O O O Si O O O Si O O Si O Si O O Si Si O O O O O Hf O O O Hf O O O O O O O O O Hf O Hf O O O O O O O Hf O O O O O Hf O Hf O O O Hf O Hf Hf Hf O O O Hf O Hf Hf O O O Hf Hf O Hf O Hf O O Hf O O O Hf O Hf Hf Hf O Hf O O O Y Ba Ba O Y O Ba O Ba O O O Y Y O O O", "tags": "110000110001111101010001101100011000100010010101110001001001010101101000212111222211222212122122111221111212222212121111211221222122111112122111111111111111111111", "positions_angstrom": [[0.303, 6.132, 11.687], [0.76, 1.239, 9.19], [7.84, 9.416, 5.499], [8.157, 5.403, 7.289], [1.144, 0.239, 5.746], [3.814, 4.537, 5.487], [5.197, 6.056, 9.86], [7.616, 9.072, 9.915], [5.002, 1.686, 6.022], [2.759, 5.348, 6.449], [5.724, 2.92, 5.276], [5.374, 3.735, 14.683], [5.102, 8.982, 10.06], [4.559, 7.485, 10.564], [8.986, 4.431, 12.153], [7.994, 3.638, 14.538], [7.448, 3.324, 8.797], [9.341, 5.61, 11.12], [1.737, 1.59, 7.868], [2.979, 7.399, 10.436], [8.158, 5.497, 5.661], [0.932, 2.723, 5.548], [3.029, 6.828, 5.868], [9.411, 5.028, 9.605], [8.623, 8.439, 11.016], [9.995, 9.21, 8.552], [10.036, 8.603, 10.111], [0.66, 6.76, 13.237], [6.322, 9.556, 6.065], [4.019, 7.942, 6.484], [8.679, 4.283, 8.339], [5.113, 2.916, 10.063], [8.318, 6.845, 11.096], [1.177, 5.092, 6.348], [6.14, 9.698, 7.683], [0.122, 8.522, 5.503], [0.685, 8.404, 13.171], [4.744, 5.787, 8.346], [5.435, 4.437, 5.73], [9.903, 0.354, 8.601], [7.676, 4.21, 13.049], [5.652, 0.36, 5.405], [0.051, 3.935, 6.126], [6.748, 3.209, 12.136], [9.838, 3.474, 7.521], [6.478, 0.832, 9.672], [8.956, 8.503, 7.539], [1.604, 0.243, 10.135], [4.301, 2.47, 14.354], [6.174, 2.276, 8.959], [4.578, 7.365, 7.92], [5.369, 8.294, 5.652], [9.338, 4.465, 5.172], [6.76, 3.797, 15.664], [8.583, 6.984, 5.261], [2.973, 9.179, 6.393], [0.438, 2.592, 9.945], [1.333, 9.26, 6.35], [5.412, 1.902, 7.567], [4.288, 4.443, 12.0], [9.041, 8.372, 5.917], [5.105, 7.376, 12.096], [1.845, 1.586, 6.248], [6.862, 2.493, 16.592], [5.596, 4.886, 7.292], [5.193, 3.14, 11.686], [6.311, 9.752, 9.281], [3.397, 1.702, 5.839], [8.53, 9.071, 12.47], [3.217, 5.222, 8.032], [0.969, 8.95, 7.907], [6.674, 5.241, 5.032], [6.445, 7.722, 23.542], [3.263, 9.296, 12.83], [10.401, 5.983, 23.915], [3.277, 4.535, 17.771], [9.948, 0.668, 19.676], [1.83, 7.957, 19.216], [2.343, 9.479, 23.963], [5.148, 9.471, 23.912], [2.662, 4.224, 22.139], [10.442, 4.235, 21.952], [0.537, 4.438, 16.114], [1.104, 2.794, 19.302], [2.344, 5.974, 23.956], [7.918, 0.725, 22.151], [6.444, 0.722, 23.539], [7.59, 9.476, 23.968], [1.353, 8.663, 17.234], [10.448, 0.726, 21.955], [9.109, 0.869, 17.89], [10.394, 2.487, 23.906], [2.667, 0.724, 22.147], [4.351, 6.466, 15.033], [5.198, 7.716, 21.954], [7.92, 7.729, 22.158], [4.301, 10.323, 16.568], [8.952, 4.436, 18.138], [3.634, 2.594, 20.288], [5.191, 4.221, 21.946], [2.338, 2.478, 23.957], [8.033, 7.715, 15.709], [2.895, 0.853, 19.619], [1.853, 7.26, 15.986], [3.019, 8.303, 14.505], [10.45, 7.74, 21.963], [3.632, 8.67, 17.625], [7.914, 4.23, 22.146], [3.782, 5.973, 22.429], [7.585, 2.476, 23.957], [9.032, 5.979, 22.442], [1.194, 4.228, 23.535], [4.963, 5.824, 13.289], [5.197, 0.718, 21.951], [1.18, 0.101, 18.806], [5.147, 5.967, 23.907], [10.483, 7.4, 19.802], [6.854, 5.216, 16.4], [3.934, 7.81, 19.448], [9.249, 8.772, 14.581], [5.143, 2.474, 23.904], [4.883, 8.9, 15.085], [3.799, 9.667, 20.272], [1.2, 7.729, 23.545], [1.194, 0.728, 23.54], [3.758, 5.913, 20.278], [3.783, 9.475, 22.434], [7.59, 5.972, 23.966], [9.027, 2.479, 22.432], [10.172, 7.447, 17.836], [10.4, 9.487, 23.926], [3.778, 2.475, 22.428], [9.06, 2.408, 20.331], [1.024, 5.503, 19.683], [9.448, 9.336, 20.224], [7.623, 0.648, 16.621], [9.066, 5.965, 20.344], [6.44, 4.223, 23.534], [2.656, 4.305, 19.56], [9.036, 9.479, 22.446], [2.668, 7.727, 22.15], [10.009, 4.128, 19.707], [2.205, 6.315, 13.522], [3.541, 1.169, 17.833], [6.219, 9.933, 17.21], [6.009, 7.46, 16.488], [5.866, 10.07, 13.012], [1.977, 4.33, 10.406], [4.843, 1.157, 15.084], [2.496, 5.109, 15.827], [8.06, 10.458, 14.847], [6.5, 4.952, 19.523], [4.531, 2.047, 12.714], [0.978, 1.926, 16.497], [2.879, 3.057, 14.745], [5.624, 7.153, 18.595], [10.42, 9.466, 15.976], [9.378, 5.783, 16.437], [1.799, 9.04, 11.279], [6.882, 5.589, 13.285], [9.936, 6.563, 14.265], [2.462, 9.874, 15.71]]}, "structure_after_r2SCAN": {"cell_angstrom": [10.5, 10.5, 29.0], "elements": "O Si O O O O O O Si Si O O O Si O O O Si O O Si O O O Si Si O Si Si Si Si O O O O O O Si Si O Si O Si O O O O O Si Si O O O Si O O O Si O O Si O Si O O Si Si O O O O O Hf O O O Hf O O O O O O O O O Hf O Hf O O O O O O O Hf O O O O O Hf O Hf O O O Hf O Hf Hf Hf O O O Hf O Hf Hf O O O Hf Hf O Hf O Hf O O Hf O O O Hf O Hf Hf Hf O Hf O O O Y Ba Ba O Y O Ba O Ba O O O Y Y O O O", "tags": "110000110001111101010001101100011000100010010101110001001001010101101000212111222211222212122122111221111212222212121111211221222122111112122111111111111111111111", "positions_angstrom": [[0.21, 6.13, 11.591], [0.754, 1.243, 9.191], [7.84, 9.416, 5.499], [8.157, 5.403, 7.289], [1.144, 0.239, 5.746], [3.814, 4.537, 5.487], [5.23, 6.055, 9.845], [7.619, 9.07, 9.852], [5.002, 1.686, 6.022], [2.759, 5.348, 6.449], [5.724, 2.92, 5.276], [5.224, 3.626, 14.512], [5.107, 8.959, 10.066], [4.55, 7.458, 10.558], [8.9, 4.37, 12.074], [7.851, 3.512, 14.444], [7.448, 3.324, 8.797], [9.259, 5.581, 11.083], [1.737, 1.59, 7.868], [2.977, 7.346, 10.357], [8.158, 5.497, 5.661], [0.932, 2.723, 5.548], [3.029, 6.828, 5.868], [9.412, 5.025, 9.572], [8.586, 8.382, 10.945], [9.995, 9.21, 8.552], [10.015, 8.551, 10.076], [0.585, 6.695, 13.152], [6.322, 9.556, 6.065], [4.019, 7.942, 6.484], [8.679, 4.283, 8.339], [5.06, 2.921, 9.97], [8.22, 6.799, 11.005], [1.177, 5.092, 6.348], [6.14, 9.698, 7.683], [0.122, 8.522, 5.503], [0.686, 8.328, 13.112], [4.744, 5.787, 8.346], [5.435, 4.437, 5.73], [9.903, 0.354, 8.601], [7.584, 4.115, 12.958], [5.652, 0.36, 5.405], [0.051, 3.935, 6.126], [6.665, 3.128, 12.028], [9.838, 3.474, 7.521], [6.462, 0.831, 9.669], [8.956, 8.503, 7.539], [1.586, 0.228, 10.112], [4.15, 2.349, 14.194], [6.173, 2.274, 8.949], [4.578, 7.365, 7.92], [5.369, 8.294, 5.652], [9.338, 4.465, 5.172], [6.579, 3.684, 15.536], [8.583, 6.984, 5.261], [2.973, 9.179, 6.393], [0.418, 2.593, 9.936], [1.333, 9.26, 6.35], [5.412, 1.902, 7.567], [4.208, 4.39, 11.908], [9.041, 8.372, 5.917], [5.05, 7.318, 12.092], [1.845, 1.586, 6.248], [6.621, 2.394, 16.476], [5.596, 4.886, 7.292], [5.104, 3.083, 11.595], [6.296, 9.752, 9.279], [3.397, 1.702, 5.839], [8.495, 9.005, 12.392], [3.217, 5.222, 8.032], [0.969, 8.95, 7.907], [6.674, 5.241, 5.032], [6.192, 7.518, 23.255], [3.213, 9.237, 12.698], [10.148, 5.78, 23.628], [3.089, 4.274, 17.53], [9.767, 0.472, 19.43], [1.642, 7.718, 18.979], [2.09, 9.276, 23.676], [4.895, 9.267, 23.625], [2.409, 4.02, 21.852], [10.189, 4.031, 21.665], [0.356, 4.288, 15.853], [0.89, 2.509, 19.095], [2.091, 5.77, 23.67], [7.665, 0.521, 21.864], [6.191, 0.519, 23.252], [7.337, 9.272, 23.681], [1.19, 8.502, 17.056], [10.196, 0.523, 21.668], [8.947, 0.737, 17.639], [10.141, 2.283, 23.619], [2.415, 0.521, 21.86], [4.21, 6.353, 14.939], [4.946, 7.513, 21.667], [7.667, 7.526, 21.871], [4.148, 10.18, 16.426], [8.752, 4.193, 17.841], [3.432, 2.407, 20.022], [4.938, 4.017, 21.659], [2.085, 2.275, 23.67], [7.863, 7.596, 15.548], [2.642, 0.679, 19.396], [1.698, 7.124, 15.762], [2.911, 8.197, 14.359], [10.197, 7.537, 21.676], [3.514, 8.474, 17.412], [7.661, 4.027, 21.858], [3.529, 5.77, 22.142], [7.332, 2.272, 23.67], [8.779, 5.776, 22.155], [0.941, 4.024, 23.248], [4.886, 5.721, 13.243], [4.944, 0.514, 21.664], [0.978, -0.144, 18.53], [4.894, 5.763, 23.62], [10.265, 7.183, 19.544], [6.652, 5.115, 16.232], [3.751, 7.602, 19.257], [9.096, 8.663, 14.479], [4.89, 2.271, 23.617], [4.774, 8.791, 14.926], [3.546, 9.48, 20.005], [0.947, 7.526, 23.258], [0.942, 0.524, 23.253], [3.517, 5.687, 20.0], [3.53, 9.271, 22.147], [7.337, 5.768, 23.679], [8.775, 2.276, 22.145], [9.992, 7.282, 17.576], [10.147, 9.284, 23.639], [3.525, 2.271, 22.141], [8.813, 2.204, 20.049], [0.791, 5.271, 19.373], [9.24, 9.139, 19.93], [7.419, 0.556, 16.469], [8.842, 5.755, 20.042], [6.187, 4.02, 23.247], [2.425, 4.088, 19.308], [8.783, 9.276, 22.159], [2.416, 7.523, 21.863], [9.774, 3.909, 19.437], [2.11, 6.158, 13.346], [3.323, 1.016, 17.625], [6.057, 9.816, 17.086], [5.84, 7.358, 16.388], [5.784, 9.994, 12.926], [1.931, 4.397, 10.434], [4.686, 1.037, 14.932], [2.31, 4.957, 15.636], [7.894, 10.364, 14.712], [6.218, 4.601, 19.221], [4.42, 1.956, 12.556], [0.788, 1.709, 16.241], [2.718, 2.924, 14.533], [5.446, 6.919, 18.447], [10.278, 9.377, 15.824], [9.193, 5.614, 16.231], [1.761, 8.98, 11.206], [6.806, 5.499, 13.189], [9.806, 6.491, 14.099], [2.323, 9.739, 15.543]]}, "run_times": ["melt and quench of 2 cells with the learned potential PET-MAD, 64 runs (162 atoms): 2,029 to 4,530 s each on 4 vCPUs (AMD EPYC, Intel Xeon).", "r²SCAN relaxation, 128 runs (162 atoms): 105 to 1,453 s each on 16 vCPUs (AMD EPYC, Intel Xeon).", "HSE06 single point, 4 runs (162 atoms): 361 to 460 s each on 16 vCPUs (AMD EPYC)."]}